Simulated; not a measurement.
{"formula": "Li2AgSn", "space_group": "F-43m", "property": "electron–phonon coupling and superconductivity", "method": {"name": "Harmonic phonons and their coupling to the electrons by linear response in r²SCAN, without spin–orbit coupling, and then the isotropic Eliashberg equations, with an assumed μ* of 0.13, the conventional value (arXiv:cond-mat/9604124), which we take at the phonons' root mean square energy", "program": "dft", "known_error": "In our tests on 39 superconductors it gave 0.3 to 5.5 times the measured transition temperature, and typically 1.3 times, on 20 its λ was typically 1.5 times the value inferred from experiment, and a few metals that hardly superconduct, or don't, got transitions of up to 12 K."}, "notes": ["The mesh of phonons stands for a supercell 14 Å wide. The electrons' smearing of 0.4 eV, with which the phonons were calculated, can hide a weak charge-density wave. For the sums over the Fermi surface, the phonons and their coupling were interpolated onto a much denser mesh.", "A transition temperature of zero means that none was found down to 0.1 K."], "caution": "Some of these results are doubtful; see the notes after them.", "values": {"electron_phonon_coupling_lambda": 0.36, "lambda_by_the_element_that_moves": {"Li": 0.1, "Ag": 0.13, "Sn": 0.13}, "three_lowest_branches_share_of_lambda_percent": 43, "most_strongly_coupled_share_of_the_zone_that_gives_half_of_lambda_percent": 37, "superconducting_temperature_K": 0.0, "superconducting_temperature_at_other_mu_star_K": {"0.10": 0.26, "0.16": 0}, "superconducting_temperature_anisotropic_K": 0.0, "sommerfeld_coefficient_with_phonon_enhancement_mJ_per_K2_per_mol_of_formula_units": 3.3, "states_of_both_spins_at_fermi_level_per_eV_per_atom": 0.26, "plasma_energy_eV": 6.6, "root_mean_square_fermi_speed_1e6_m_per_s": 1.06, "coupling_weighted_logarithmic_mean_phonon_energy_meV": 13, "coupling_weighted_root_mean_square_phonon_energy_meV": 21, "lambda_times_mean_square_phonon_energy_meV2": 160, "phonon_energy_below_which_half_of_lambda_lies_meV": 14, "highest_phonon_energy_meV": 44}, "structure": {"cell": {"a": 6.543}, "sites": [["Li", "4a", 0, 0, 0], ["Li", "4c", 0.25, 0.25, 0.25], ["Ag", "4b", 0.5, 0.5, 0.5], ["Sn", "4d", 0.75, 0.75, 0.75]], "relaxed_in": "r²SCAN", "starting_structure": "a measured one from the Crystallography Open Database"}, "ground_state": {"method": "r²SCAN", "program": "dft", "energy_above_hull_meV_per_atom": 0, "magnetic_order": "none"}, "notes_on_the_results": {"notes": ["With an eighth of the points on the mesh for the Fermi surface, λ comes out within 1%. The full mesh's density of states is within 3% of the converged one. The phonons' own mesh wasn't refined. The phonons were calculated directly at none of the wavevectors that would double the primitive cell, so an instability there could be missed."]}, "run_times": {"this_property": ["r²SCAN single point (4 atoms, 5×5×5 k-mesh): 6 s on 4 vCPUs (Intel Xeon).", "r²SCAN relaxation, 2 runs (4 atoms, 4 steps): 11 s (8×8×8 k-mesh) and 25 s (15×15×15 k-mesh) on 4 vCPUs (Intel Xeon).", "r²SCAN DFPT electron–phonon coupling with its ground state, Boltzmann resistivity and Eliashberg equations (4 atoms, 9×9×9 k-mesh, 3×3×3 q-mesh, 26×26×26 fine k- and q-mesh): 6.2 min on 16 vCPUs (Intel Xeon).", "Together these used 1.7 vCPU-hours."]}}